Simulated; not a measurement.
{"material": "amorphous Ca₇₀Ti₃₀", "nominal_atomic_percent": {"Ca": 70.0, "Ti": 30.0}, "how_its_cells_were_made": "The learned potential PET-MAD-S 1.6 cooled 6 melts of about 100 atoms (starting temperature 1400 to 1700 K) at 15 to 19 K/ps, with its pressure corrected to DFT's, to 45% of their starting temperature, and then to 300 K in a few ps. VASP, in r²SCAN at one k-point, without spin, then relaxed each glass's atoms and volume at 0 K. So fast a quench leaves more disorder than a real glass has, and the composition may really crystallise or unmix.", "caution": "Some of these results are doubtful; see the notes after them.", "cells": 6, "density": {"method": "The volume that VASP's r²SCAN gave after the learned potential's quench.", "known_error": "Against 31 measured amorphous metals it was 3% high on average, and its root-mean-square error in a change was 9%.", "g_per_cm3": 1.98}, "resistivity": {"method": "Calculated by the Kubo–Greenwood formula, in r²SCAN without spin, by our plane-wave PAW DFT code, at 500 eV on a shifted 3×3×3 mesh. The formula's delta function is broadened to a half-width of 0.1 eV at 1/e of its height. The cells' conductivities are averaged over the axes and then over the cells. The structure is VASP's relaxed one, with no thermal motion, so the temperature enters only by the Fermi function. Spin–orbit coupling, localisation beyond the cell, and a real sample's impurities, voids and surfaces are left out.", "known_error": "It narrowly missed our bar on 93 measured amorphous metals with under 40% of Mn, Fe and Co. It was about 10% low on average, and the root-mean-square error of the logarithm was 26% (32% among films), against 53% for one constant. By a split made afterwards, the 71 that are based on transition metals give 21% against 28%, with 83% of clearly different pairs in the right order, where our bar is 85%. All ten that measure over 300 µΩ cm came out at 0.4 to 0.7 of that. Only one of the 93 held nitrogen, and none was a boride or phosphide of an early transition metal.", "numerical_tests": "In tests on other cells, a 4×4×4 mesh moved seven resistivities by −2 to +7%. In PBEsol, 200 atoms moved three glasses' by about 1%, and raised a better conductor's by 19%. Our own sum on VASP's matrix elements agreed within 3% in three cells, in r²SCAN and PBEsol.", "cautions": ["Some of these results are doubtful; see the notes after them."], "at_300_k_microohm_cm": 117.0, "its_standard_error_over_the_cells": 2.0, "by_cell_microohm_cm": {"1": 122.0, "2": 106.0, "3": 116.0, "4": 122.0, "5": 118.0, "6": 116.0}, "at_other_broadenings_microohm_cm": {"0.05 eV": 114.0, "0.2 eV": 126.0, "0.4 eV": 160.0}, "notes_on_the_results": {"cautions": ["In cells 1 and 6, the program found no broadening at which the conductivity is level at 300 K.", "Among the checked alloys that were calculated at 100 to 200 µΩ cm, one constant did as well as this method (22%), so a small difference from another such alloy may not be real."]}}, "thermal_conductivity": {"method": "The electrons' part is from the same Kubo–Greenwood sums, in r²SCAN without spin, by our plane-wave PAW DFT code. The vibrations' part is by the harmonic theory of Allen and Feldman, in r²SCAN without spin, by our plane-wave PAW DFT code. That relaxed the atoms of cells 1 and 2 again, and found the force constants by perturbation theory, at 500 eV and Γ with the levels smeared by 0.2 eV. They were interpolated to 4×4×4 wavevectors, and the theory's delta function was given a standard deviation of 0.43 meV. The structure is frozen at every temperature. Anharmonicity and the long free paths of sound waves are left out.", "known_error": "It failed our check on 17 totals from laboratories, with a root-mean-square error of the logarithm of 44%, against 42% for a guess from one resistivity for all. Without one paper's three Fe–Sn films, whose values are indirect, those are 27 and 39%. By a split made afterwards, the seven non-magnetic ones, all bulk glasses of Zr or Pd, give 9 and 15%, but are too few to judge by. The electrons' part has the resistivity's error. In five non-magnetic glasses the vibrations' part was 0.4 to 0.8 of what the measured total leaves after the Wiedemann–Franz law. Only room temperature was compared.", "cautions": ["Some of these results are doubtful; see the notes after them."], "total_at_300_k_w_per_m_k": 6.56, "electrons_part_at_300_k_w_per_m_k": 6.14, "their_lorenz_number_v2_per_k2": 2.39e-08, "vibrations_part_at_300_k_w_per_m_k": 0.41, "total_by_temperature_w_per_m_k": {"100 K": 2.46, "150 K": 3.52, "200 K": 4.55, "250 K": 5.56, "300 K": 6.56, "400 K": 8.54, "500 K": 10.5, "600 K": 12.4}, "notes_on_the_results": {"cautions": ["In cell 2, some interpolated modes away from Γ are imaginary, and are left out."]}}, "thermopower": {"method": "The same Kubo–Greenwood sums, in r²SCAN without spin, by our plane-wave PAW DFT code.", "known_error": "It isn't converged in the mesh or the broadening, and halving or doubling that flipped its sign in about a third of 270 alloys. In three papers' nine glasses, eight of them based on Ca or Ga, its sign was right, and its root-mean-square error was 4 µV/K, against 6 for guessing zero. It didn't follow their changes with composition.", "at_300_k_microvolt_per_k": 1.5, "its_standard_error_over_the_cells": 0.8, "at_other_broadenings_microvolt_per_k": {"0.05 eV": -0.2, "0.2 eV": 2.4}}, "density_of_states": {"method": "Our sums over the same levels, in r²SCAN without spin, by our plane-wave PAW DFT code, each broadened by exp(−x²/s²) with s = 0.15 eV, and counting both spins.", "known_error": "It wasn't checked against measurements. A measured Sommerfeld coefficient is larger than the bare one, by the electrons' coupling to vibrations and spins.", "at_the_fermi_level_per_ev_and_atom": 1.2, "bare_sommerfeld_coefficient_mj_per_k2_and_mole_of_atoms": 2.9, "by_depth_below_the_fermi_level_per_ev_and_atom": {"0.5 eV": 1.13, "1 eV": 0.95, "1.5 eV": 0.83, "2 eV": 0.6, "2.5 eV": 0.42, "3 eV": 0.29, "3.5 eV": 0.21, "4 eV": 0.1, "4.5 eV": 0.07, "5 eV": 0.02, "5.5 eV": 0.0, "6 eV": 0.0, "6.5 eV": 0.0, "7 eV": 0.0, "7.5 eV": 0.0, "8 eV": 0.0}}, "thermodynamics": {"method": "Our harmonic sums over the modes of cells 1 and 2, in r²SCAN without spin, by our plane-wave PAW DFT code, at constant volume and with no part for electrons or spins.", "known_error": "They weren't checked against measurements. They leave out anharmonicity, expansion, the glass transition and the configurational entropy.", "heat_capacity_j_per_g_k": {"100 K": 0.43, "150 K": 0.506, "200 K": 0.539, "250 K": 0.555, "300 K": 0.565, "400 K": 0.575, "500 K": 0.579, "600 K": 0.582}, "vibrational_entropy_at_300_k_j_per_k_and_mole_of_atoms": 39.6, "zero_point_energy_mev_per_atom": 24.8}, "notes_on_the_results": {"caution": ["Some or all of this alloy's cells have partly unmixed, into domains about as wide as a cell. So the values can depend on the cell's size, and needn't be a uniform glass's."]}, "run_times": ["r²SCAN ground state and Kubo–Greenwood sums in our DFT code, 6 runs (100 atoms): 654 to 887 s each on 16 vCPUs (AMD EPYC).", "r²SCAN relaxation, perturbation theory and Allen–Feldman sums in our DFT code, 2 runs (100 atoms): 5,497 to 6,093 s each on 16 vCPUs (AMD EPYC)."]}